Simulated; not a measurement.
{"title": "Selective deposition: RuO₄ [ruthenium tetroxide] on a layer of the inhibitor HCOOH [formic acid] on amorphous SiO₂ with 4.1 OH per nm²", "layer": {"each_molecule_binds_by": "HCOOH + OH* → CHO₂* + H₂O", "molecules_in_the_full_cell": 6, "molecules_per_nm2": 4.1, "note": "The layer is taken as given here, whether or not it would form and last at a process's temperature."}, "notation": "A star marks what is bound to the surface, and an inhibitor's group is written as its formula in square brackets.", "series": [{"series": "Selective deposition: RuO₄ [ruthenium tetroxide] on a layer of HCOOH [formic acid] on each surface", "what_changes": "the surface"}, {"series": "Selective deposition: each precursor on a layer of HCOOH [formic acid] on amorphous SiO₂ with 4.1 OH per nm²", "what_changes": "the precursor"}, {"series": "Selective deposition: RuO₄ [ruthenium tetroxide] on a layer of each inhibitor on amorphous SiO₂ with 4.1 OH per nm²", "what_changes": "the inhibitor"}], "method": {"slab": "The slab was cut from a glass that the learned potential PET-MAD-S 1.6 quenched from the melt, and that r²SCAN+rVV10 relaxed to zero stress. Its lower part is held, and the cut bonds there are capped with H or OH. That potential chose which silanols to condense, and annealed the top, and r²SCAN+rVV10 then chose among several forms. Learned potentials proposed the layer's packing. For this record DFT relaxed all but the 34 held atoms of the slab's 113 (Si₂₉C₆H₁₂O₆₆), in a periodic cell of 12.05 by 12.04 Å at 91° (1.45 nm²) that is 25 Å high. Those atoms and that height are the full layer's.", "dft": "Plane-wave PAW DFT in our DFT code, with a cutoff of 540 eV (around which the plane waves fade out), the Γ point alone, Gaussian smearing of 0.01 eV and a dipole correction. Each gas is one molecule in a box, at the same cutoff. Structures were converged on r²SCAN+rVV10's own forces, to 0.05 eV/Å, or at worst 0.1, unless a doubt says otherwise, by our optimiser, in which a learned potential only chooses the next point. Each energy is then a single point with a search for lower electronic states, magnetic ones included. The values in HSE06-D3(BJ), optB88-vdW, rev-vdW-DF2 and ωB97M-V are such single points on r²SCAN+rVV10's structures, and not those methods' own minima or saddles. VASP 6.6.1 repeated r²SCAN+rVV10's single points, with its own PAW datasets and a cutoff of 600 eV.", "search": "The structures were proposed by the potential PET-MAD (PET-MAD-S 1.6, learned from r²SCAN without spin), with D3(BJ) added. For binding, the whole precursor was dropped on the layer from up to 32 starts, and the lowest were briefly annealed with the layer. A reaction's own start counts as bound too, unless the potential's way in to it has a hump that would hinder it. A lower start behind such a hump is noted, or listed as a reaction if it binds by over 1.8 eV. Each search's energies count from the lowest, in DFT, of a few forms of the layer alone, among them any lower one that it had itself made. These reactions were searched, unless a note says otherwise: the sort that is fastest on the clean face and up to two others, at the roomiest places that the layer leaves, and the likeliest of a few sorts of attack on the inhibitor. For each, the precursor was lowered into the layer from up to 32 starts, held with its bonds half made, and annealed. The lowest structures were climbed to saddles, or scanned along those bonds. Where the top was low, the precursor was also drawn back out by stages, to look for a higher point on its way in. DFT then converged the best path's top and its products, but didn't follow the path between them. A saddle has a negative curvature in DFT along the reacting bonds, and may have soft unstable motions besides. Where none was reached, the top is a structure that springs held, without the springs' energy, which can lie above or below the true saddle. Where the way in has a top too, the values are for the one whose free energy at 500 K is estimated to be higher, and each rate takes whichever is higher by its own method and temperature. A second learned potential also annealed some of the best structures, and its structure is used where DFT found that clearly lower. A lower pose or path, or another reaction altogether, may exist.", "states": "All of these are r²SCAN+rVV10's, unless a key names another method. An atom's number is its place in the cell, and a bonded neighbour is any atom within about 1.3 times the sum of the covalent radii, which at a saddle can be a mere contact. Energies count from the surface before the step, with any arriving gas far away. Atoms' moments are Hirshfeld's. A slab's gap and edges are those of the whole thin slab at its k-points, surface states and underside included, so they aren't the material's own. The dipole is the whole cell's, and is positive where its positive end is on top. The room above a site is the mean distance to the inhibitors' nearest heavy atom from points 1.5, 3 and 4.5 Å above it, each counted up to 6 Å. Positions are those of the precursor and the atoms that hold it, with the vacuum along +z.", "rates": "Rates are by transition-state theory, from each named method's energies on r²SCAN+rVV10's structures, with a value for each temperature. The spread is the range of the methods' logarithms. rev-vdW-DF2 and optB88-vdW are close kin, so their agreement shows little. Gases are ideal, with their translation, rigid rotation, symmetry number and spin. Calculated vibrations are r²SCAN+rVV10's harmonic ones, of the whole molecule and of the surface's light atoms that it engages. A small imaginary one counts as real, and any under 50 cm⁻¹ is raised to that. Vibrations from the clean face are r²SCAN+rVV10's harmonic ones for the same sort of state without the inhibitor, so they leave out any entropy that crowding takes. Estimated vibrations come from a rule of ours, which turns a gas's rigid motions into soft vibrations and is fitted to calculated ones, so their prefactors are only typical ones. On 919 calculated states, most of them outside that fit, it misses the free energy's thermal part by 12% on average (about 13-fold in a rate at 280 °C), and by far more with bulky ligands, so it's shifted to match a like calculated state where there is one. Every site is taken to cover 0.2 nm², to match the calculated one, to ignore its neighbours and to trap each molecule that strikes it while it's empty. Desorption follows from that by detailed balance. “At once” marks a constant over kT/h, about 10¹³ s⁻¹, where this theory fails and no spread is given. A reaction's rate is how fast an unreacted site is converted for good, if that were its only reaction. A product can fall back until its by-product leaves, or until a further step uses it up, which is assumed to take a second. Only the time that a site spends unreacted is counted, so a rate can exceed that step's. The rate includes the wait for a molecule, so it can't exceed the collisions, and methods that all reach that limit may still differ on the barrier. Tunnelling, other conformers and a weakly bound molecule's free gliding are left out, so the spread isn't the whole error. These are single steps on an ideal face, and not rates of growth."}, "known_errors": ["This method's transition states missed our check against measurements: r²SCAN+rVV10 put 18 of 19, mostly of small molecules on silicon and metals, lower against the gas than experiments do, and was off by 0.38 eV on average (76% of their mean size, or 3.7 decades in a rate at 250 °C), and rev-vdW-DF2 by 0.30 eV (59%). A second check judged r²SCAN+rVV10's mean errors by pass marks that we fixed beforehand. Its measurements are mostly of small molecules, and its desorptions mostly of weakly bound ones, near 200 K. The 55 free-energy barriers to desorption from metals were 22% off, mostly too high, which passes, but is no better than guessing one value for all (rev-vdW-DF2 was 30% off, mostly too low, and misses). Without Au and Ag r²SCAN+rVV10's error is 32%, which would miss. The 31 on bare oxides and graphite were 18% off, which passes (rev-vdW-DF2 was 29% off, and misses). The 20 prefactors of desorption were 1.5 decades off, mostly too high, which only just passes, but is no better than guessing one value for all. The 16 free-energy barriers to a first reaction on metals were 26% off, mostly too low, which misses (rev-vdW-DF2 was 26% off, mostly too low, and misses). The 14 free-energy barriers to a layer's decomposition on metals were 51% off, mostly too high, which misses, and is no better than guessing one value for all (rev-vdW-DF2 was 50% off, and misses). The worst was four times too high, in a perfect layer that left its fragments no free site, and 3 more layers gave no value. The 10 chances that a precursor reacts at a collision were 4.2 decades off, too high in 8, which misses, and is no better than guessing one value for all (rev-vdW-DF2 was 4.0 decades off, too high in 8, and misses). About half of those references are our estimates from the dose that saturates a face, whereas the calculation is for its best site. The 12 chances that H₂ or CH₄ reacts at a collision with a metal were 1.6 decades off, too high in 12, which passes (rev-vdW-DF2 was 1.0 decades off, too high in 10, and passes). The 43 full layers' densities were 27% off, which misses. On metals the outcome was right for 42 of 43 molecules that react on heating, and 18 of 27 that leave whole, which misses. Another 5 of its slowest cases hadn't ended. No rate was checked for a precursor of Mo, Ru or Hf, on a native oxide, or for any precursor on a layer.", "The layer is one packing in a small periodic cell, on an ideal slab, and a missing molecule repeats in every cell. A real layer has a range of gaps, and boundaries and dirt, and can spread aside to make room. A co-reactant can also change it, as by hydrolysing a silane's remaining ligands. So these numbers don't say whether a real film grows. No barrier in a layer has been checked against a measurement.", "Forty cases on layers were searched again, from another seed and with twice the effort. In r²SCAN+rVV10, 76 bound states moved by 0.06 eV on average (5% of the binding), and three were lower by 0.2 to 0.9 eV. 126 reactions' tops moved by 0.15 eV (13% of their mean distance from the gas's level): 12 were lower by 0.2 to 1.3 eV, and 14 higher by 0.2 to 1.0. So the fastest rate at 250 °C moved over a hundredfold on 17 of 75 faces. Both searches share their potentials and their rules for sites, and can miss the same path.", "Outside the rates, energies are electronic ones, extrapolated to no smearing, with no zero-point, thermal or entropy terms and no spin–orbit coupling. They hold for this slab and coverage, and the slab's size wasn't varied for this case.", "These are calculated steps on ideal slabs, and no forecast of whether or where a film grows, even where the methods agree. A rule that we built on such steps called 22 of 50 published cases of selective deposition rightly (44%), where always saying “no selectivity” gets 25.", "The SiO₂ slab isn't in its lowest form. The values here count from the slab as it was prepared, unless they say otherwise."], "doubts": ["This is one patch of 1.5 nm² of one glass, whose sites differ from each other and from other patches'. It has strained small rings, and hollows about 5 Å deep."], "on_the_full_layer": {"the_layer_alone": {"room_above_the_roomiest_site_Å": 4.3, "gap_eV": {"r²SCAN+rVV10": 5.36, "HSE06-D3(BJ)": 6.58}, "band_edges_from_the_vacuum_eV": {"r²SCAN+rVV10": {"highest_filled": -7.72, "lowest_empty": -2.36}, "HSE06-D3(BJ)": {"highest_filled": -8.65, "lowest_empty": -2.06}}, "dipole_e_Å": -0.87}, "binding": {"value": {"quantity": "adsorption energy of the whole precursor, which is negative where it binds", "eV": {"r²SCAN+rVV10": -0.73, "HSE06-D3(BJ)": -0.69, "optB88-vdW": -0.75, "rev-vdW-DF2": -0.49, "ωB97M-V": -0.68, "r²SCAN+rVV10 in VASP": -0.74}, "agreement": "The slab's 5 methods with dispersion agree on the sign, and span 0.26 eV, or 36% of r²SCAN+rVV10's value."}, "held_by": "no bond or hydrogen bond, going by distances", "shortest_distances_Å": {"its Ru to an inhibitor's O": 3.02}, "height_of_its_Ru_above_the_undisturbed_layer's_highest_heavy_atom_Å": -2.6, "bader_charge_of_the_bound_molecule_e": -0.04}, "reactions": [{"sort": "an attack at a C–H bond of the inhibitor's, whose carbon is bonded to O", "equation": "[CO₂]H* + RuO₄ → [CO₂]ORuO₂(OH)*", "outcome": "DFT converged a saddle. On the way in between the inhibitors, the potential found no hump that lay above both its own top of the reaction and a level 1.1 eV under the gas.", "doubts": ["Some of these results are doubtful; see the notes after them."], "values": [{"quantity": "energy of the saddle, from the layer and the gas apart", "eV": {"r²SCAN+rVV10": 0.09, "HSE06-D3(BJ)": 0.23, "optB88-vdW": 0.13, "rev-vdW-DF2": 0.26, "ωB97M-V": 0.48, "r²SCAN+rVV10 in VASP": 0.08}, "agreement": "The slab's 5 methods with dispersion agree on the sign, and span 0.39 eV, about a value near zero."}, {"quantity": "barrier, from the bound precursor to the saddle", "eV": {"r²SCAN+rVV10": 0.82, "HSE06-D3(BJ)": 0.93, "optB88-vdW": 0.88, "rev-vdW-DF2": 0.75, "ωB97M-V": 1.16, "r²SCAN+rVV10 in VASP": 0.82}, "agreement": "The slab's 5 methods with dispersion span 0.41 eV, or 50% of r²SCAN+rVV10's value."}, {"quantity": "reaction energy with all the products on the surface, from the layer and the gas apart", "eV": {"r²SCAN+rVV10": -2.48, "HSE06-D3(BJ)": -3.2, "optB88-vdW": -2.03, "rev-vdW-DF2": -1.86, "ωB97M-V": -3.65, "r²SCAN+rVV10 in VASP": -2.47}, "agreement": "The slab's 5 methods with dispersion agree on the sign, and span 1.79 eV, or 72% of r²SCAN+rVV10's value."}], "states": [{"state": "the reaction's top", "energy_eV": 0.09, "lengths_Å": {"H93–O115": 1.27, "C91–O116": 2.06, "C91–H93": 1.29}, "height_of_its_Ru_above_the_undisturbed_layer's_highest_heavy_atom_Å": -1.0, "bonded_neighbours_Å": {"C91": "O92 1.19, O90 1.34, H93 1.29", "H93": "C91 1.29", "O115": "Ru114 1.76", "O116": "Ru114 1.73"}, "bader_charges_e": {"C91": 1.67, "H93": 0.34, "O115": -0.72, "O116": -0.63}, "gap_eV": {"r²SCAN+rVV10": 1.93, "HSE06-D3(BJ)": 2.89}, "dipole_e_Å": -0.93}, {"state": "the products on the surface", "energy_eV": -2.48, "lengths_Å": {"H93–O115": 0.98, "C91–O116": 1.29, "C91–H93": 2.41}, "height_of_its_Ru_above_the_undisturbed_layer's_highest_heavy_atom_Å": -1.4, "bonded_neighbours_Å": {"C91": "O92 1.21, O116 1.29, O90 1.38", "H93": "O115 0.98", "O115": "H93 0.98, Ru114 1.87", "O116": "C91 1.29, Ru114 2.00"}, "bader_charges_e": {"C91": 2.32, "H93": 0.61, "O115": -0.99, "O116": -1.14}, "moments_muB": {"cell": 0.0, "O118": 0.35, "O117": -0.35}, "gap_eV": {"r²SCAN+rVV10": 1.5, "HSE06-D3(BJ)": 3.08}, "dipole_e_Å": -1.04}], "positions_Å": {"the reaction's top": "O90 11.45 5.21 15.86; C91 12.43 4.36 16.20; O92 12.23 3.30 16.70; H93 13.56 4.54 15.59; Ru114 15.23 5.69 16.77; O115 14.77 4.83 15.31; O116 13.63 5.51 17.41; O117 16.24 4.84 17.80; O118 15.39 7.36 16.55"}, "notes_on_the_results": {"doubts": ["Its saddle wasn't followed down to the reactants and the products."]}}], "not_searched": ["The layer leaves no site for addition of the face's O–H to its oxo ligand."], "rates": {"celsius": [150, 250, 350], "gas_pressure_Pa": 10, "log10_collisions_with_a_site_per_second": [4.3, 4.3, 4.2], "the_whole_molecule": {"vibrations": "estimated", "entropy_of_adsorption_J_per_mol_K_at_250_C_and_1_bar": -141, "desorption": {"log10_prefactor_per_second_at_250_C": 15.4, "arrhenius_activation_energy_eV_at_250_C": {"r²SCAN+rVV10": 0.62, "rev-vdW-DF2": 0.37, "optB88-vdW": 0.63, "HSE06-D3(BJ)": 0.58, "ωB97M-V": 0.57}, "log10_rate_constant_per_second": {"r²SCAN+rVV10": [8.0, 9.5, 10.4], "rev-vdW-DF2": [10.9, 11.8, 12.4], "optB88-vdW": [7.8, 9.3, 10.3], "HSE06-D3(BJ)": [8.4, 9.8, 10.7], "ωB97M-V": [8.6, 9.9, 10.8], "spread": [3.1, 2.5, 2.1]}}, "log10_share_of_sites_taken_if_it_did_not_react": {"r²SCAN+rVV10": [-3.7, -5.2, -6.2], "rev-vdW-DF2": [-6.6, -7.5, -8.1], "optB88-vdW": [-3.5, -5.0, -6.0], "HSE06-D3(BJ)": [-4.1, -5.5, -6.5], "ωB97M-V": [-4.3, -5.7, -6.6], "spread": [3.1, 2.5, 2.1]}}, "reactions": [{"equation": "[CO₂]H* + RuO₄ → [CO₂]ORuO₂(OH)*, where the inhibitor's group is in square brackets", "vibrations": "calculated and estimated", "over_its_transition_state_from_the_bound_molecule": {"log10_prefactor_per_second_at_250_C": 11.1, "arrhenius_activation_energy_eV_at_250_C": {"r²SCAN+rVV10": 0.7, "rev-vdW-DF2": 0.63, "optB88-vdW": 0.76, "HSE06-D3(BJ)": 0.81, "ωB97M-V": 1.04}, "log10_rate_constant_per_second": {"r²SCAN+rVV10": [2.7, 4.3, 5.4], "rev-vdW-DF2": [3.5, 5.0, 6.0], "optB88-vdW": [2.0, 3.7, 4.9], "HSE06-D3(BJ)": [1.4, 3.3, 4.5], "ωB97M-V": [-1.4, 1.0, 2.6], "spread": [4.9, 4.0, 3.4]}}, "log10_reverse_rate_constant_per_second": {"r²SCAN+rVV10": [-17.4, -11.5, -7.6], "rev-vdW-DF2": [-11.9, -7.1, -3.9], "optB88-vdW": [-12.4, -7.6, -4.2], "HSE06-D3(BJ)": [-27.5, -19.7, -14.4], "ωB97M-V": [-35.9, -26.5, -20.1], "spread": [24.0, 19.4, 16.2]}, "log10_chance_that_a_colliding_molecule_reacts_before_it_leaves": {"r²SCAN+rVV10": [-5.3, -5.2, -5.0], "rev-vdW-DF2": [-7.4, -6.8, -6.4], "optB88-vdW": [-5.8, -5.6, -5.4], "HSE06-D3(BJ)": [-7.0, -6.5, -6.2], "ωB97M-V": [-10.0, -8.9, -8.2], "spread": [4.7, 3.7, 3.2]}, "log10_rate_per_site_per_second": {"r²SCAN+rVV10": [-1.0, -0.9, -0.8], "rev-vdW-DF2": [-3.1, -2.6, -2.2], "optB88-vdW": [-1.5, -1.3, -1.1], "HSE06-D3(BJ)": [-2.7, -2.3, -1.9], "ωB97M-V": [-5.7, -4.6, -3.9], "spread": [4.7, 3.7, 3.1]}}]}}, "on_the_layer_with_one_molecule_missing": {"the_layer_alone": {"room_above_the_roomiest_site_Å": 4.6, "gap_eV": {"r²SCAN+rVV10": 5.44, "HSE06-D3(BJ)": 6.6}, "band_edges_from_the_vacuum_eV": {"r²SCAN+rVV10": {"highest_filled": -7.86, "lowest_empty": -2.42}, "HSE06-D3(BJ)": {"highest_filled": -8.78, "lowest_empty": -2.18}}, "dipole_e_Å": -0.96}, "binding": {"value": {"quantity": "adsorption energy of the whole precursor, which is negative where it binds", "eV": {"r²SCAN+rVV10": -0.72, "HSE06-D3(BJ)": -0.71, "optB88-vdW": -0.75, "rev-vdW-DF2": -0.49, "r²SCAN+rVV10 in VASP": -0.72}, "agreement": "The slab's 4 methods with dispersion agree on the sign, and span 0.26 eV, or 36% of r²SCAN+rVV10's value."}, "held_by": "no bond or hydrogen bond, going by distances", "shortest_distances_Å": {"its Ru to an inhibitor's O": 2.98}, "height_of_its_Ru_above_the_undisturbed_layer's_highest_heavy_atom_Å": -3.1, "bader_charge_of_the_bound_molecule_e": -0.04}, "reactions": [{"sort": "addition of the face's O–H to its oxo ligand", "equation": "O–H* + RuO₄ → O–RuO₃(OH)*", "outcome": "DFT converged a saddle, which in the learned potential leads from the whole precursor to the products. On the way in between the inhibitors, the potential found no hump that lay above both its own top of the reaction and a level 1.1 eV under the gas.", "values": [{"quantity": "energy of the saddle, from the layer and the gas apart", "eV": {"r²SCAN+rVV10": 0.95, "HSE06-D3(BJ)": 1.26, "optB88-vdW": 1.01, "rev-vdW-DF2": 1.14, "r²SCAN+rVV10 in VASP": 0.94}, "agreement": "The slab's 4 methods with dispersion agree on the sign, and span 0.31 eV, or 33% of r²SCAN+rVV10's value."}, {"quantity": "barrier, from the bound precursor to the saddle", "eV": {"r²SCAN+rVV10": 1.67, "HSE06-D3(BJ)": 1.96, "optB88-vdW": 1.76, "rev-vdW-DF2": 1.63, "r²SCAN+rVV10 in VASP": 1.67}, "agreement": "The slab's 4 methods with dispersion span 0.33 eV, or 20% of r²SCAN+rVV10's value."}, {"quantity": "that top less the same reaction's on the clean face, each from its own reactants apart, in its own cell and at its own best site, which needn't be the same one", "eV": {"r²SCAN+rVV10": 0.31, "HSE06-D3(BJ)": 0.45, "optB88-vdW": 0.48, "rev-vdW-DF2": 0.43}, "agreement": "The slab's 4 methods with dispersion agree on the sign, and span 0.17 eV, or 55% of r²SCAN+rVV10's value."}, {"quantity": "reaction energy with all the products on the surface, from the layer and the gas apart", "eV": {"r²SCAN+rVV10": 0.77, "HSE06-D3(BJ)": 1.04, "optB88-vdW": 0.84, "rev-vdW-DF2": 0.99, "r²SCAN+rVV10 in VASP": 0.76}, "agreement": "The slab's 4 methods with dispersion agree on the sign, and span 0.27 eV, or 35% of r²SCAN+rVV10's value."}], "notes": ["In HSE06-D3(BJ) the atoms' moments differ much from r²SCAN+rVV10's in the products on the surface."], "states": [{"state": "the reaction's top", "energy_eV": 0.95, "lengths_Å": {"H91–O114": 1.07, "Ru112–O90": 2.35, "O90–H91": 1.45}, "height_of_its_Ru_above_the_undisturbed_layer's_highest_heavy_atom_Å": -0.3, "bonded_neighbours_Å": {"O90": "Si72 1.58, Ru112 2.35", "H91": "O114 1.07", "Ru112": "O116 1.68, O115 1.68, O113 1.68, O114 1.81, O90 2.35", "O114": "H91 1.07, Ru112 1.81"}, "bader_charges_e": {"O90": -1.47, "H91": 0.65, "Ru112": 2.45, "O114": -0.86}, "gap_eV": {"r²SCAN+rVV10": 0.97, "HSE06-D3(BJ)": 2.02}, "dipole_e_Å": -0.45}, {"state": "the products on the surface", "energy_eV": 0.77, "lengths_Å": {"H91–O114": 0.98, "Ru112–O90": 2.08, "O90–H91": 2.04}, "height_of_its_Ru_above_the_undisturbed_layer's_highest_heavy_atom_Å": -0.6, "bonded_neighbours_Å": {"O90": "Si72 1.59, Ru112 2.08", "H91": "O114 0.98", "Ru112": "O115 1.68, O116 1.68, O113 1.68, O114 1.89, O90 2.08", "O114": "H91 0.98, Ru112 1.89"}, "bader_charges_e": {"O90": -1.42, "H91": 0.62, "Ru112": 2.47, "O114": -0.93}, "gap_eV": {"r²SCAN+rVV10": 1.29, "HSE06-D3(BJ)": 2.5}, "dipole_e_Å": -0.64}]}, {"sort": "an attack at a C–H bond of the inhibitor's, whose carbon is bonded to O", "equation": "[CO₂]H* + RuO₄ → [CO₂]ORuO₂(OH)*", "outcome": "DFT converged a saddle, which in the learned potential leads from the whole precursor to the products. On the way in between the inhibitors, the potential found no hump that lay above both its own top of the reaction and a level 1.1 eV under the gas.", "values": [{"quantity": "energy of the saddle, from the layer and the gas apart", "eV": {"r²SCAN+rVV10": 0.19, "HSE06-D3(BJ)": 0.16, "optB88-vdW": 0.11, "rev-vdW-DF2": 0.28, "r²SCAN+rVV10 in VASP": 0.19}, "agreement": "The slab's 4 methods with dispersion agree on the sign, and span 0.17 eV, or 89% of r²SCAN+rVV10's value."}, {"quantity": "barrier, from the bound precursor to the saddle", "eV": {"r²SCAN+rVV10": 0.91, "HSE06-D3(BJ)": 0.87, "optB88-vdW": 0.86, "rev-vdW-DF2": 0.77, "r²SCAN+rVV10 in VASP": 0.91}, "agreement": "The slab's 4 methods with dispersion span 0.14 eV, or 15% of r²SCAN+rVV10's value."}, {"quantity": "reaction energy with all the products on the surface, from the layer and the gas apart", "eV": {"r²SCAN+rVV10": -1.84, "HSE06-D3(BJ)": -2.64, "optB88-vdW": -1.58, "rev-vdW-DF2": -1.36, "r²SCAN+rVV10 in VASP": -1.83}, "agreement": "The slab's 4 methods with dispersion agree on the sign, and span 1.28 eV, or 70% of r²SCAN+rVV10's value."}], "states": [{"state": "the reaction's top", "energy_eV": 0.19, "lengths_Å": {"H103–O113": 1.25, "C101–O114": 2.1, "C101–H103": 1.31}, "height_of_its_Ru_above_the_undisturbed_layer's_highest_heavy_atom_Å": -2.8, "bonded_neighbours_Å": {"C101": "O102 1.19, O100 1.32, H103 1.31", "H103": "O113 1.25, C101 1.31", "O113": "H103 1.25, Ru112 1.76", "O114": "Ru112 1.73"}, "bader_charges_e": {"C101": 1.72, "H103": 0.35, "O113": -0.72, "O114": -0.64}, "gap_eV": {"r²SCAN+rVV10": 1.68, "HSE06-D3(BJ)": 2.77}, "dipole_e_Å": -0.41}, {"state": "the products on the surface", "energy_eV": -1.84, "lengths_Å": {"H103–O113": 0.97, "C101–O114": 1.33, "C101–H103": 2.6}, "height_of_its_Ru_above_the_undisturbed_layer's_highest_heavy_atom_Å": -3.6, "bonded_neighbours_Å": {"C101": "O102 1.20, O114 1.33, O100 1.36", "H103": "O113 0.97", "O113": "H103 0.97, Ru112 1.86", "O114": "C101 1.33, Ru112 1.94"}, "bader_charges_e": {"C101": 2.31, "H103": 0.59, "O113": -0.94, "O114": -1.07}, "gap_eV": {"r²SCAN+rVV10": 1.64, "HSE06-D3(BJ)": 3.11}, "dipole_e_Å": -0.45}], "positions_Å": {"the reaction's top": "O100 7.38 5.64 15.56; C101 6.44 6.52 15.83; O102 6.48 7.71 15.79; H103 5.59 5.87 16.59; Ru112 3.96 4.59 15.51; O113 4.85 4.94 16.98; O114 4.87 5.78 14.65; O115 4.29 3.05 14.92; O116 2.35 5.05 15.67"}, "notes_on_the_results": {"doubts": ["The search met a form of the layer that lies 0.21 eV below the one that it was given, and its energies count from that."]}}], "rates": {"celsius": [150, 250, 350], "gas_pressure_Pa": 10, "log10_collisions_with_a_site_per_second": [4.3, 4.3, 4.2], "the_whole_molecule": {"vibrations": "estimated", "entropy_of_adsorption_J_per_mol_K_at_250_C_and_1_bar": -141, "desorption": {"log10_prefactor_per_second_at_250_C": 15.4, "arrhenius_activation_energy_eV_at_250_C": {"r²SCAN+rVV10": 0.61, "rev-vdW-DF2": 0.38, "optB88-vdW": 0.64, "HSE06-D3(BJ)": 0.59}, "log10_rate_constant_per_second": {"r²SCAN+rVV10": [8.2, 9.6, 10.5], "rev-vdW-DF2": [10.9, 11.7, 12.3], "optB88-vdW": [7.8, 9.3, 10.2], "HSE06-D3(BJ)": [8.3, 9.7, 10.6], "spread": [3.1, 2.4, 2.1]}}, "log10_share_of_sites_taken_if_it_did_not_react": {"r²SCAN+rVV10": [-3.9, -5.3, -6.3], "rev-vdW-DF2": [-6.6, -7.5, -8.1], "optB88-vdW": [-3.5, -5.0, -6.0], "HSE06-D3(BJ)": [-4.0, -5.4, -6.4], "spread": [3.1, 2.5, 2.1]}}, "reactions": [{"equation": "O–H* + RuO₄ → O–RuO₃(OH)*", "note": "By r²SCAN+rVV10 at 150 °C its product mostly falls back, so its rate rests on the assumed further step, and would be higher if that is quicker.", "vibrations": "from the clean face and estimated", "over_its_transition_state_from_the_bound_molecule": {"log10_prefactor_per_second_at_250_C": 11.2, "log10_rate_constant_per_second": {"r²SCAN+rVV10": [-6.9, -3.4, -1.1], "rev-vdW-DF2": [-6.4, -3.1, -0.8], "optB88-vdW": [-8.0, -4.3, -1.8], "HSE06-D3(BJ)": [-10.4, -6.3, -3.5], "spread": [4.0, 3.2, 2.7]}}, "log10_rate_per_site_per_second_if_it_were_the_only_reaction": {"r²SCAN+rVV10": [-22.2, -20.3, -18.9], "rev-vdW-DF2": [-24.9, -22.4, -20.8], "optB88-vdW": [-23.0, -21.0, -19.5], "HSE06-D3(BJ)": [-25.4, -22.9, -21.2], "spread": [3.2, 2.6, 2.3]}}, {"equation": "[CO₂]H* + RuO₄ → [CO₂]ORuO₂(OH)*, where the inhibitor's group is in square brackets", "vibrations": "calculated and estimated", "over_its_transition_state_from_the_bound_molecule": {"log10_prefactor_per_second_at_250_C": 11.8, "arrhenius_activation_energy_eV_at_250_C": {"r²SCAN+rVV10": 0.79, "rev-vdW-DF2": 0.66, "optB88-vdW": 0.74, "HSE06-D3(BJ)": 0.75}, "log10_rate_constant_per_second": {"r²SCAN+rVV10": [2.3, 4.1, 5.4], "rev-vdW-DF2": [4.0, 5.5, 6.5], "optB88-vdW": [2.9, 4.6, 5.8], "HSE06-D3(BJ)": [2.8, 4.5, 5.7], "spread": [1.7, 1.4, 1.1]}}, "log10_reverse_rate_constant_per_second": {"r²SCAN+rVV10": [-10.3, -6.0, -3.0], "rev-vdW-DF2": [-5.7, -2.2, 0.2], "optB88-vdW": [-6.3, -2.7, -0.3], "HSE06-D3(BJ)": [-19.6, -13.5, -9.3], "spread": [13.9, 11.3, 9.5]}, "log10_chance_that_a_colliding_molecule_reacts_before_it_leaves": {"r²SCAN+rVV10": [-5.8, -5.4, -5.1], "rev-vdW-DF2": [-6.9, -6.3, -6.2], "optB88-vdW": [-4.9, -4.6, -4.6], "HSE06-D3(BJ)": [-5.5, -5.2, -4.9], "spread": [2.0, 1.7, 1.6]}, "log10_rate_per_site_per_second_if_it_were_the_only_reaction": {"r²SCAN+rVV10": [-1.5, -1.2, -0.9], "rev-vdW-DF2": [-2.6, -2.0, -2.0], "optB88-vdW": [-0.6, -0.4, -0.4], "HSE06-D3(BJ)": [-1.2, -0.9, -0.7], "spread": [2.0, 1.6, 1.6]}}]}}, "run_times": ["annealing of the layer with the learned potential PET-MAD and D3(BJ), 2 runs (111 to 113 atoms): 587 to 682 s each on 16 vCPUs (AMD EPYC, Intel Xeon).", "search for the precursor's poses on the layer with the learned potential PET-MAD and D3(BJ), 2 runs (116 to 118 atoms): 734 to 765 s each on 16 vCPUs (AMD EPYC).", "search for the precursor's reaction in the layer with the learned potential PET-MAD and D3(BJ), 3 runs (116 to 118 atoms): 1,256 to 1,633 s each on 16 vCPUs (Intel Xeon).", "r²SCAN+rVV10 relaxation of a molecule in our DFT code, with the learned potential PET-MAD choosing the steps (5 atoms): 27 s on 8 vCPUs (AMD EPYC).", "r²SCAN+rVV10 single point of a molecule in our DFT code, with a search for lower electronic states (5 atoms): 35 s on 8 vCPUs (AMD EPYC).", "r²SCAN+rVV10 relaxation in our DFT code, with the learned potential PET-MAD choosing the steps, 20 runs (111 to 118 atoms): 27 to 341 s each on 16 vCPUs (AMD EPYC, Intel Xeon).", "anneals by molecular dynamics, and relaxations with a learned potential, and not DFT, 6 runs (116 to 118 atoms): 31 to 156 s each on one shared H100.", "r²SCAN+rVV10 single point in our DFT code, with a search for lower electronic states, 13 runs (111 to 118 atoms): 47 to 278 s each on 16 vCPUs (AMD EPYC, Intel Xeon).", "r²SCAN+rVV10 search for a saddle in our DFT code, with the learned potential PET-MAD choosing the steps, 6 runs (116 to 118 atoms): 73 to 256 s each on 16 vCPUs (AMD EPYC, Intel Xeon).", "rev-vdW-DF2 single point in our DFT code, with a search for lower electronic states, 4 runs (111 to 113 atoms): 32 to 85 s each on 16 vCPUs (AMD EPYC, Intel Xeon).", "optB88-vdW single point in our DFT code, with a search for lower electronic states, 4 runs (111 to 113 atoms): 29 to 42 s each on 16 vCPUs (AMD EPYC).", "HSE06-D3(BJ) single point in our DFT code, with a search for lower electronic states, 4 runs (111 to 113 atoms): 150 to 453 s each on 16 vCPUs (AMD EPYC, Intel Xeon).", "ωB97M-V single point in our DFT code, with a search for lower electronic states (113 atoms): 696 s on 16 vCPUs (Intel Xeon).", "rev-vdW-DF2 single point of a molecule in our DFT code, with a search for lower electronic states (5 atoms): 14 s on 8 vCPUs (AMD EPYC).", "optB88-vdW single point of a molecule in our DFT code, with a search for lower electronic states (5 atoms): 13 s on 8 vCPUs (AMD EPYC).", "HSE06-D3(BJ) single point of a molecule in our DFT code, with a search for lower electronic states (5 atoms): 16 s on 8 vCPUs (AMD EPYC).", "ωB97M-V single point of a molecule in our DFT code, with a search for lower electronic states (5 atoms): 36 s on 8 vCPUs (AMD EPYC).", "rev-vdW-DF2 single points on 3 structures in our DFT code, with a search for lower electronic states (118 atoms): 303 s on 16 vCPUs (Intel Xeon).", "optB88-vdW single points on 3 structures in our DFT code, with a search for lower electronic states (118 atoms): 255 s on 16 vCPUs (Intel Xeon).", "HSE06-D3(BJ) single points on 3 structures in our DFT code, with a search for lower electronic states (118 atoms): 820 s on 16 vCPUs (Intel Xeon).", "ωB97M-V single points on 3 structures in our DFT code, with a search for lower electronic states (118 atoms): 6,597 s on 16 vCPUs (Intel Xeon).", "r²SCAN+rVV10 force constants by finite differences in our DFT code, 4 runs (111 to 118 atoms): 104 to 883 s each on 16 vCPUs (AMD EPYC, Intel Xeon).", "r²SCAN+rVV10 force constants by finite differences in our DFT code (5 atoms): 96 s on 8 vCPUs (AMD EPYC).", "rev-vdW-DF2 single points on 5 structures in our DFT code, with a search for lower electronic states (116 atoms): 901 s on 16 vCPUs (Intel Xeon).", "optB88-vdW single points on 5 structures in our DFT code, with a search for lower electronic states (116 atoms): 313 s on 16 vCPUs (Intel Xeon).", "HSE06-D3(BJ) single points on 5 structures in our DFT code, with a search for lower electronic states (116 atoms): 2,078 s on 16 vCPUs (Intel Xeon)."]}